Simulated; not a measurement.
{"formula": "Cs2PbO3", "space_group": "Cmcm", "property": "electronic permittivity and Born charges", "method": {"name": "HSE06 perturbation theory, with the ions held, on the structure from r²SCAN", "program": "dft", "known_error": "In our tests of HSE06 on 19 crystals without moments, the electronic permittivity was typically 2% from the measured one, and at worst 35% too low."}, "notes": ["The indices and the reflectance, at normal incidence, hold well below the gap and above the vibrations, and the polarisability is by Clausius and Mossotti's relation. A single permittivity is a mean over directions, and the single index and the reflectance follow from the mean electronic permittivity. The principal indices are listed lowest first, and the birefringence is their spread.", "Tensors have x along a and y in the plane of a and b, and a Born tensor is that of the atom at its site's listed position, with a row for each direction of the field. An element's sites are numbered in the structure's order.", "The structure's stability wasn't tested in HSE06.", "The values leave out spin–orbit coupling.", "The remaining notes are on the crystal's structure and ground state.", "The gap in r²SCAN is typically 20 to 30% too narrow, by our tests."], "values": {"electronic_permittivity": 3.54, "refractive_index": 1.88, "principal_refractive_indices": [1.812, 1.871, 1.957], "birefringence": 0.145, "reflectance_below_the_gap": 0.094, "electronic_polarisability_Å3_per_formula_unit": 14.9, "electronic_permittivity_tensor": [[3.28, 0, 0], [0, 3.5, 0], [0, 0, 3.83]], "born_charges_e": [{"site": "Cs", "mean": 1.39, "tensor": [[1.43, -0.18, 0], [-0.03, 1.51, 0], [0, 0, 1.22]]}, {"site": "Pb", "mean": 3.46, "tensor": [[2.55, 0, 0], [0, 3.07, 0], [0, 0, 4.78]]}, {"site": "O1", "mean": -1.96, "tensor": [[-1.52, 0, 0], [0, -2.61, 0], [0, 0, -1.74]]}, {"site": "O2", "mean": -2.14, "tensor": [[-1.94, 0, 0], [0, -1.74, -0.34], [0, -0.5, -2.74]]}]}, "structure": {"cell": {"a": 11.377, "b": 7.846, "c": 6.087}, "sites": [["Cs", "8g", 0.1627, 0.146, 0.25], ["Pb", "4c", 0, 0.5888, 0.25], ["O", "4c", 0, 0.8489, 0.25], ["O", "8e", 0.3757, 0, 0]], "relaxed_in": "r²SCAN", "starting_structure": "a calculated one from the Materials Project"}, "ground_state": {"method": "r²SCAN", "program": "dft", "energy_above_hull_meV_per_atom": 0, "magnetic_order": "none"}, "notes_on_the_results": {"notes": ["The remaining notes are on the crystal's structure and ground state.", "The crystal's relaxation began in space group Cmc2_1 with 12 atoms in the primitive cell, and ended within 0.03 Å of the higher symmetry of space group Cmcm."]}, "run_times": {"this_property": ["HSE06 single point (12 atoms, 3×3×3 k-mesh): 27 s on 16 vCPUs (Intel Xeon).", "HSE06 DFPT permittivity and Born charges with their ground state (12 atoms, 3×3×3 k-mesh, further k-points of its own for the field's response): 2.3 min on 16 vCPUs (Intel Xeon).", "Together these used 44 vCPU-minutes."]}}